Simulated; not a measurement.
{"formula": "ZnGa2O4", "space_group": "Fd-3m", "property": "the optical frequencies, with the atoms that move in each", "method": {"name": "lattice dynamics at Γ, starting from the crystal as relaxed in revPBE+D3", "program": "our DFT code", "run_in": "revPBE+D3", "as_run": ["Our DFT code calculated the vibrations at Γ by perturbation theory in revPBE+D3, for the relaxed crystal."], "in_general": "The harmonic frequencies at the zone centre of the primitive cell are calculated in the ground state's own method and magnetic order, for a metal or an insulator. They leave out the longitudinal shift, anharmonicity and the rest of the zone, so they can't show that a crystal is stable. Against 15 or more crystals' measurements, r²SCAN's and HSE06's highest frequency was typically 2 or 3% off, more if soft. Our DFT code gives the force constants, or VASP the forces on displaced atoms, from which our own scripts take them. The scripts impose the crystal's symmetry and the acoustic sum rule, and find the modes."}, "notes": ["Our DFT code calculated the vibrations at Γ by perturbation theory in revPBE+D3, for the relaxed crystal."], "values": {"lowest_optical_vibration_at_Γ_in_cm⁻¹": 125, "highest_vibration_at_Γ_without_the_longitudinal_shift_in_cm⁻¹": 681}, "structure": {"origin_choice": 2, "cell": {"a": 8.399}, "sites": [["Zn", "8a", 0.125, 0.125, 0.125], ["Ga", "16d", 0.5, 0.5, 0.5], ["O", "32e", 0.2613, 0.2613, 0.2613]], "relaxed_in": "revPBE+D3", "starting_structure": "a calculated one from the Materials Project"}, "notes_on_the_results": {"notes": ["Optical vibrations at Γ in cm⁻¹, each with the element that has the largest share of its kinetic energy: 125 (×3, 93% Ga), 164 (×3, 53% Zn), 178 (×3, 95% Zn), 206 (×2, 99% Ga), 317 (×3, 100% O), 320 (×3, 69% Ga), 350 (×2, 100% O), 378 (×3, 66% O), 389 (99% Ga), 405 (×3, 93% O), 448 (×3, 95% O), 529 (×2, 99% O), 540 (×3, 91% O), 580 (×3, 99% O), 669 (99% O), 681 (100% O). In a polar crystal these are the transverse frequencies.", "Each element's frequency in cm⁻¹, if one of its atoms moved in every primitive cell, all in step, with the other atoms held, as a root mean square over sites and directions: Zn 204, Ga 254 and O 464. The root mean square of all the frequencies at Γ, with the three acoustic ones as zero, is 384 cm⁻¹."]}, "run_times": {"this_calculation": ["Our DFT code, revPBE+D3 DFPT Γ-point phonons with their ground state (14 atoms, 5×5×5 k-mesh): 41 s on 16 vCPUs (Intel Xeon)."]}}